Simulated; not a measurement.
{"formula": "La2FeB10", "space_group": "Pbam", "property": "altermagnetism and spin splitting", "method": {"name": "r²SCAN", "program": "dft", "known_error": "Its classing of a given order agreed with a second analysis for all 137 antiferromagnets in our tests, so it is as sure as the calculated order and structure."}, "notes": ["In the calculated order, spins are parallel out to 4.23 Å, and opposed in all of the Fe–Fe pairs at 5.69 Å and in half at 6.35 Å. The real crystal's pattern can be another.", "The remaining notes are on the crystal's structure and ground state.", "r²SCAN can give a metal moments that are too large, or that the real one lacks, and can choose the wrong order."], "values": {"is_altermagnet": false, "largest_spin_moment_within_a_sphere_μB": 1.2, "best_other_order_less_best_altermagnet_meV_per_magnetic_atom": -18}, "structure": {"cell": {"a": 5.694, "b": 11.345, "c": 4.229}, "sites": [["La", "4g", 0.1989, 0.3645, 0], ["Fe", "2b", 0, 0, 0.5], ["B", "4h", 0.0374, 0.1869, 0.5], ["B", "4h", 0.1286, 0.5409, 0.5], ["B", "4h", 0.1545, 0.697, 0.5], ["B", "8i", 0.2023, 0.1127, 0.2033]], "relaxed_in": "r²SCAN", "starting_structure": "a calculated one from the Alexandria database"}, "ground_state": {"method": "r²SCAN", "program": "dft", "energy_above_hull_meV_per_atom": 0, "magnetic_order": "antiferromagnetic"}, "notes_on_the_results": {"notes": ["It isn't an altermagnet, since a translation takes one spin's atoms to the other's, which makes the two spins' bands the same at every k-point. Of the orders that were searched, the best altermagnet lies 18 meV per Fe higher. That compares the best order of each sort on the structure and k-points of the search's rougher runs, and so leaves out what each gains by relaxing."]}}